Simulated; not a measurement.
{"material": "amorphous Sc₀.₉B₀.₁O₁.₅ on 4H-SiC", "family": "amorphous insulators on GaN and silicon carbide", "design": {"channel": "4H-SiC", "host": "Sc", "guest": "B", "share": 0.1, "nitrogen": 0}, "what": "one periodic stack of amorphous Sc₀.₉B₀.₁O₁.₅ and 4H-SiC(0001), with two interfaces", "formula": "Sc36B4C120H24O72Si120", "method": "Quenched from the melt with the learned potential PET-MAD, and partly relaxed in r²SCAN with the channel's inner planes held. The barriers use this stack's line-up, HSE06 edges for the channel, and dielectric-dependent PBE0 edges for the vibrating glass. The channel is two mirrored halves, whose backs are capped with hydrogen and face each other across a gap.", "check_against_measurements": {"summary": "Barriers for holes were compared with 18 photoemission values from three groups, mostly of simple oxides on GaN. A change of insulator within one group's values was 0.63 eV off, against 1.03 eV for predicting no change, but among the metal oxides alone it was hardly better than predicting no change. Barriers for electrons failed the same check (1.6 eV off, no better than no change), and oxynitrides, the interface's own dipole and the other properties are unchecked.", "properties": {"barrier for holes": {"bar": "missed, with an error in a change of 0.63 eV, where 0.5 was allowed and predicting no change gives 1.03", "least_change_taken_as_resolved": "0.65 eV"}}, "failed": {"barrier for electrons": "an error in a change of 1.63 eV, against a bar of 0.50 and 1.60 for predicting no change"}}, "known_limit": "Against 12 measured cases on GaN and SiC, ten of this method's conduction edges were within about 0.8 eV, as often high as low. MgO's was about 3 eV too low, and that of an oxide of Al and Ti 1.5 eV too high. So a change in the barrier for electrons between insulators was no better than predicting none.", "caveats": ["By our own rule, a cell is partly crystallised if its cations' strongest Bragg peak is over half a perfect crystal's. Glassy ones have 0.15 to 0.4 of it, and some lie between.", "The hybrid's gaps of these glasses can miss those of real films by about 2 eV either way. Silica's is 9.9 eV against a measured 8.9 (Afanas'ev and Stesmans, 2000), and MgO's barriers on GaN are 2.3 eV for holes and 0.1 for electrons, against a measured 1.2 and 2.8 (Supardan and colleagues, 2019)."], "quench_ps": 13.8, "partly_crystallised": false, "strongest_bragg_peak_of_the_cations": 0.429, "barriers_ev": {"electrons": 1.232, "holes": 1.68}, "r2scan_gap_at_one_k_point_ev": 1.995, "largest_force_left_ev_angstrom": 0.1, "structure_from_learned_potential": {"lattice_angstrom": [[9.228, 5.328, 0.0], [-9.228, 5.328, 0.0], [0.0, 0.0, 43.355]], "sites_fractional": [["Si", 0.0017, 0.5041, 0.6331], ["Si", 0.163, 0.8325, 0.6301], ["Si", 0.9962, 0.001, 0.6326], ["Si", 0.165, 0.3346, 0.6335], ["Si", 0.3301, 0.67, 0.6329], ["Si", 0.3314, 0.1694, 0.6323], ["Si", 0.4963, 0.502, 0.633], ["Si", 0.6628, 0.8322, 0.6333], ["Si", 0.4988, 0.0029, 0.6317], ["Si", 0.6694, 0.3409, 0.6304], ["Si", 0.8294, 0.6647, 0.6295], ["Si", 0.8326, 0.1695, 0.6331], ["C", 0.1649, 0.6671, 0.6169], ["C", 0.3318, 0.0024, 0.6176], ["C", 0.1639, 0.1677, 0.618], ["C", 0.3307, 0.5017, 0.6186], ["C", 0.4991, 0.8352, 0.618], ["C", 0.4993, 0.3362, 0.6181], ["C", 0.6627, 0.6672, 0.6176], ["C", 0.8294, 0.0007, 0.6187], ["C", 0.6669, 0.171, 0.6182], ["C", 0.836, 0.5021, 0.6163], ["C", 0.9956, 0.8345, 0.6172], ["C", 0.9992, 0.3353, 0.6187], ["Si", 0.1663, 0.6662, 0.5738], ["Si", 0.3332, 0.0005, 0.574], ["Si", 0.166, 0.1669, 0.5743], ["Si", 0.3328, 0.5002, 0.5746], ["Si", 0.4999, 0.8334, 0.5743], ["Si", 0.4996, 0.3338, 0.5741], ["Si", 0.6653, 0.6668, 0.574], ["Si", 0.8326, 0.0001, 0.5745], ["Si", 0.667, 0.1674, 0.5741], ["Si", 0.8343, 0.5001, 0.5733], ["Si", 0.9991, 0.8338, 0.5737], ["Si", 0.0001, 0.3337, 0.5746], ["C", 0.1667, 0.5, 0.5596], ["C", 0.3333, 0.8333, 0.5596], ["C", 0.1667, 1.0, 0.5596], ["C", 0.3333, 0.3333, 0.5596], ["C", 0.5, 0.6667, 0.5596], ["C", 0.5, 0.1667, 0.5596], ["C", 0.6667, 0.5, 0.5596], ["C", 0.8333, 0.8333, 0.5596], ["C", 0.6667, 1.0, 0.5596], ["C", 0.8333, 0.3333, 0.5596], ["C", 0.0, 0.6667, 0.5596], ["C", 0.0, 0.1667, 0.5596], ["Si", 0.1667, 0.5, 0.5159], ["Si", 0.3333, 0.8333, 0.5159], ["Si", 0.1667, 1.0, 0.5159], ["Si", 0.3333, 0.3333, 0.5159], ["Si", 0.5, 0.6667, 0.5159], ["Si", 0.5, 0.1667, 0.5159], ["Si", 0.6667, 0.5, 0.5159], ["Si", 0.8333, 0.8333, 0.5159], ["Si", 0.6667, 1.0, 0.5159], ["Si", 0.8333, 0.3333, 0.5159], ["Si", 0.0, 0.6667, 0.5159], ["Si", 0.0, 0.1667, 0.5159], ["C", 0.1667, 0.6667, 0.5014], ["C", 0.3333, 0.0, 0.5014], ["C", 0.1667, 0.1667, 0.5014], ["C", 0.3333, 0.5, 0.5014], ["C", 0.5, 0.8333, 0.5014], ["C", 0.5, 0.3333, 0.5014], ["C", 0.6667, 0.6667, 0.5014], ["C", 0.8333, 0.0, 0.5014], ["C", 0.6667, 0.1667, 0.5014], ["C", 0.8333, 0.5, 0.5014], ["C", 0.0, 0.8333, 0.5014], ["C", 0.0, 0.3333, 0.5014], ["Si", 0.1667, 0.6667, 0.4578], ["Si", 0.3333, 0.0, 0.4578], ["Si", 0.1667, 0.1667, 0.4578], ["Si", 0.3333, 0.5, 0.4578], ["Si", 0.5, 0.8333, 0.4578], ["Si", 0.5, 0.3333, 0.4578], ["Si", 0.6667, 0.6667, 0.4578], ["Si", 0.8333, 0.0, 0.4578], ["Si", 0.6667, 0.1667, 0.4578], ["Si", 0.8333, 0.5, 0.4578], ["Si", 0.0, 0.8333, 0.4578], ["Si", 0.0, 0.3333, 0.4578], ["C", 1.0, 0.5, 0.4435], ["C", 0.1667, 0.8333, 0.4435], ["C", 0.0, 0.0, 0.4435], ["C", 0.1667, 0.3333, 0.4435], ["C", 0.3333, 0.6667, 0.4435], ["C", 0.3333, 0.1667, 0.4435], ["C", 0.5, 0.5, 0.4435], ["C", 0.6667, 0.8333, 0.4435], ["C", 0.5, 1.0, 0.4435], ["C", 0.6667, 0.3333, 0.4435], ["C", 0.8333, 0.6667, 0.4435], ["C", 0.8333, 0.1667, 0.4435], ["Si", 1.0, 0.5, 0.3998], ["Si", 0.1667, 0.8333, 0.3998], ["Si", 0.0, 0.0, 0.3998], ["Si", 0.1667, 0.3333, 0.3998], ["Si", 0.3333, 0.6667, 0.3998], ["Si", 0.3333, 0.1667, 0.3998], ["Si", 0.5, 0.5, 0.3998], ["Si", 0.6667, 0.8333, 0.3998], ["Si", 0.5, 1.0, 0.3998], ["Si", 0.6667, 0.3333, 0.3998], ["Si", 0.8333, 0.6667, 0.3998], ["Si", 0.8333, 0.1667, 0.3998], ["C", 0.1667, 0.6667, 0.3852], ["C", 0.3333, 0.0, 0.3852], ["C", 0.1667, 0.1667, 0.3852], ["C", 0.3333, 0.5, 0.3852], ["C", 0.5, 0.8333, 0.3852], ["C", 0.5, 0.3333, 0.3852], ["C", 0.6667, 0.6667, 0.3852], ["C", 0.8333, 0.0, 0.3852], ["C", 0.6667, 0.1667, 0.3852], ["C", 0.8333, 0.5, 0.3852], ["C", 0.0, 0.8333, 0.3852], ["C", 0.0, 0.3333, 0.3852], ["H", 0.1667, 0.6667, 0.3606], ["H", 0.3333, 0.0, 0.3606], ["H", 0.1667, 0.1667, 0.3606], ["H", 0.3333, 0.5, 0.3606], ["H", 0.5, 0.8333, 0.3606], ["H", 0.5, 0.3333, 0.3606], ["H", 0.6667, 0.6667, 0.3606], ["H", 0.8333, 0.0, 0.3606], ["H", 0.6667, 0.1667, 0.3606], ["H", 0.8333, 0.5, 0.3606], ["H", 0.0, 0.8333, 0.3606], ["H", 0.0, 0.3333, 0.3606], ["Si", 0.0034, 0.499, 0.0008], ["Si", 0.1655, 0.8296, 0.9967], ["Si", 0.0009, 0.004, 0.9977], ["Si", 0.1696, 0.3346, 0.0006], ["Si", 0.3371, 0.6684, 0.9992], ["Si", 0.3338, 0.1701, 0.9978], ["Si", 0.5017, 0.5052, 0.9999], ["Si", 0.6706, 0.8398, 1.0], ["Si", 0.4974, 0.9984, 0.9983], ["Si", 0.6677, 0.3357, 0.0036], ["Si", 0.834, 0.6668, 0.9979], ["Si", 0.8353, 0.1699, 0.0002], ["C", 0.169, 0.668, 0.0142], ["C", 0.3312, 0.9997, 0.0123], ["C", 0.168, 0.167, 0.0142], ["C", 0.3354, 0.5024, 0.015], ["C", 0.5018, 0.8362, 0.0144], ["C", 0.5005, 0.3363, 0.0144], ["C", 0.6696, 0.6702, 0.0139], ["C", 0.8359, 0.0042, 0.0148], ["C", 0.665, 0.1657, 0.0141], ["C", 0.836, 0.5019, 0.0147], ["C", 0.0012, 0.8345, 0.0123], ["C", 0.0012, 0.3333, 0.0153], ["Si", 0.1674, 0.6674, 0.0576], ["Si", 0.332, 0.9993, 0.0568], ["Si", 0.1667, 0.1661, 0.0575], ["Si", 0.3338, 0.5007, 0.058], ["Si", 0.5001, 0.8339, 0.0577], ["Si", 0.4997, 0.3338, 0.0581], ["Si", 0.6675, 0.6677, 0.0576], ["Si", 0.8342, 0.0008, 0.0579], ["Si", 0.666, 0.166, 0.0582], ["Si", 0.8338, 0.5007, 0.0583], ["Si", 0.0006, 0.8338, 0.0567], ["Si", 0.0004, 0.3331, 0.0583], ["C", 0.1667, 0.5, 0.0725], ["C", 0.3333, 0.8333, 0.0725], ["C", 0.1667, 1.0, 0.0725], ["C", 0.3333, 0.3333, 0.0725], ["C", 0.5, 0.6667, 0.0725], ["C", 0.5, 0.1667, 0.0725], ["C", 0.6667, 0.5, 0.0725], ["C", 0.8333, 0.8333, 0.0725], ["C", 0.6667, 1.0, 0.0725], ["C", 0.8333, 0.3333, 0.0725], ["C", 0.0, 0.6667, 0.0725], ["C", 0.0, 0.1667, 0.0725], ["Si", 0.1667, 0.5, 0.1161], ["Si", 0.3333, 0.8333, 0.1161], ["Si", 0.1667, 1.0, 0.1161], ["Si", 0.3333, 0.3333, 0.1161], ["Si", 0.5, 0.6667, 0.1161], ["Si", 0.5, 0.1667, 0.1161], ["Si", 0.6667, 0.5, 0.1161], ["Si", 0.8333, 0.8333, 0.1161], ["Si", 0.6667, 1.0, 0.1161], ["Si", 0.8333, 0.3333, 0.1161], ["Si", 0.0, 0.6667, 0.1161], ["Si", 0.0, 0.1667, 0.1161], ["C", 0.1667, 0.6667, 0.1307], ["C", 0.3333, 0.0, 0.1307], ["C", 0.1667, 0.1667, 0.1307], ["C", 0.3333, 0.5, 0.1307], ["C", 0.5, 0.8333, 0.1307], ["C", 0.5, 0.3333, 0.1307], ["C", 0.6667, 0.6667, 0.1307], ["C", 0.8333, 0.0, 0.1307], ["C", 0.6667, 0.1667, 0.1307], ["C", 0.8333, 0.5, 0.1307], ["C", 0.0, 0.8333, 0.1307], ["C", 0.0, 0.3333, 0.1307], ["Si", 0.1667, 0.6667, 0.1742], ["Si", 0.3333, 0.0, 0.1742], ["Si", 0.1667, 0.1667, 0.1742], ["Si", 0.3333, 0.5, 0.1742], ["Si", 0.5, 0.8333, 0.1742], ["Si", 0.5, 0.3333, 0.1742], ["Si", 0.6667, 0.6667, 0.1742], ["Si", 0.8333, 0.0, 0.1742], ["Si", 0.6667, 0.1667, 0.1742], ["Si", 0.8333, 0.5, 0.1742], ["Si", 0.0, 0.8333, 0.1742], ["Si", 0.0, 0.3333, 0.1742], ["C", 1.0, 0.5, 0.1886], ["C", 0.1667, 0.8333, 0.1886], ["C", 0.0, 0.0, 0.1886], ["C", 0.1667, 0.3333, 0.1886], ["C", 0.3333, 0.6667, 0.1886], ["C", 0.3333, 0.1667, 0.1886], ["C", 0.5, 0.5, 0.1886], ["C", 0.6667, 0.8333, 0.1886], ["C", 0.5, 1.0, 0.1886], ["C", 0.6667, 0.3333, 0.1886], ["C", 0.8333, 0.6667, 0.1886], ["C", 0.8333, 0.1667, 0.1886], ["Si", 1.0, 0.5, 0.2323], ["Si", 0.1667, 0.8333, 0.2323], ["Si", 0.0, 0.0, 0.2323], ["Si", 0.1667, 0.3333, 0.2323], ["Si", 0.3333, 0.6667, 0.2323], ["Si", 0.3333, 0.1667, 0.2323], ["Si", 0.5, 0.5, 0.2323], ["Si", 0.6667, 0.8333, 0.2323], ["Si", 0.5, 1.0, 0.2323], ["Si", 0.6667, 0.3333, 0.2323], ["Si", 0.8333, 0.6667, 0.2323], ["Si", 0.8333, 0.1667, 0.2323], ["C", 0.1667, 0.6667, 0.2468], ["C", 0.3333, 0.0, 0.2468], ["C", 0.1667, 0.1667, 0.2468], ["C", 0.3333, 0.5, 0.2468], ["C", 0.5, 0.8333, 0.2468], ["C", 0.5, 0.3333, 0.2468], ["C", 0.6667, 0.6667, 0.2468], ["C", 0.8333, 0.0, 0.2468], ["C", 0.6667, 0.1667, 0.2468], ["C", 0.8333, 0.5, 0.2468], ["C", 0.0, 0.8333, 0.2468], ["C", 0.0, 0.3333, 0.2468], ["H", 0.1667, 0.6667, 0.2715], ["H", 0.3333, 0.0, 0.2715], ["H", 0.1667, 0.1667, 0.2715], ["H", 0.3333, 0.5, 0.2715], ["H", 0.5, 0.8333, 0.2715], ["H", 0.5, 0.3333, 0.2715], ["H", 0.6667, 0.6667, 0.2715], ["H", 0.8333, 0.0, 0.2715], ["H", 0.6667, 0.1667, 0.2715], ["H", 0.8333, 0.5, 0.2715], ["H", 0.0, 0.8333, 0.2715], ["H", 0.0, 0.3333, 0.2715], ["Sc", 0.5936, 0.693, 0.9292], ["Sc", 0.5658, 0.0825, 0.8066], ["O", 0.6869, 0.3678, 0.6693], ["O", 0.1512, 0.8282, 0.6671], ["Sc", 0.8371, 0.8083, 0.866], ["O", 0.4924, 0.4999, 0.6711], ["O", 0.1738, 0.8341, 0.8347], ["O", 0.0143, 0.8189, 0.7183], ["Sc", 0.6564, 0.191, 0.9365], ["Sc", 0.0112, 0.3521, 0.7018], ["Sc", 0.1211, 0.2173, 0.8714], ["O", 0.0405, 0.3477, 0.7729], ["Sc", 0.9306, 0.8146, 0.7581], ["B", 0.5648, 0.7909, 0.8227], ["Sc", 0.1509, 0.998, 0.8245], ["O", 0.5304, 0.2595, 0.9107], ["O", 0.2547, 0.5755, 0.7773], ["O", 0.9753, 0.2071, 0.9047], ["Sc", 0.1002, 0.6949, 0.7065], ["O", 0.2339, 0.1429, 0.7289], ["O", 0.432, 0.9178, 0.7741], ["O", 0.6802, 0.8521, 0.9626], ["O", 0.5778, 0.3595, 0.8496], ["O", 0.1487, 0.5994, 0.908], ["Sc", 0.6046, 0.8746, 0.7599], ["O", 0.284, 0.1597, 0.8563], ["O", 0.8486, 0.5955, 0.7717], ["O", 0.2011, 0.6039, 0.8431], ["O", 0.1623, 0.8064, 0.9584], ["O", 0.4959, 0.0003, 0.9603], ["O", 0.6219, 0.1184, 0.8519], ["O", 0.5729, 0.528, 0.9041], ["Sc", 0.7051, 0.4558, 0.8892], ["O", 0.833, 0.172, 0.6714], ["O", 0.4551, 0.7337, 0.9027], ["O", 0.5536, 0.7228, 0.7949], ["O", 0.5066, 0.0125, 0.6692], ["O", 0.6426, 0.0016, 0.72], ["O", 0.6608, 0.8159, 0.8457], ["Sc", 0.1178, 0.1937, 0.7597], ["O", 0.2666, 0.3293, 0.7904], ["Sc", 0.7497, 0.4713, 0.8181], ["Sc", 0.1618, 0.9912, 0.6944], ["Sc", 0.8306, 0.2314, 0.7634], ["O", 0.7372, 0.5256, 0.7134], ["O", 0.3987, 0.947, 0.8932], ["O", 0.7205, 0.0476, 0.7865], ["Sc", 0.0216, 0.6405, 0.8555], ["O", 0.5032, 0.5125, 0.9624], ["O", 0.2921, 0.8847, 0.7176], ["Sc", 0.0757, 0.3906, 0.9322], ["Sc", 0.3333, 0.8108, 0.9311], ["O", 0.3464, 0.1941, 0.961], ["O", 0.2223, 0.4044, 0.7343], ["Sc", 0.1419, 0.4225, 0.8168], ["O", 0.326, 0.6836, 0.67], ["O", 0.8522, 0.6728, 0.8353], ["O", 0.848, 0.4313, 0.8561], ["Sc", 0.4512, 0.1369, 0.8734], ["Sc", 0.6432, 0.1776, 0.7007], ["B", 0.156, 0.4762, 0.7539], ["Sc", 0.4024, 0.3545, 0.9303], ["O", 0.2943, 0.4176, 0.8462], ["O", 0.7676, 0.8316, 0.7348], ["O", 0.3236, 0.1744, 0.67], ["O", 0.0046, 0.4932, 0.9635], ["O", 0.4815, 0.7042, 0.7293], ["O", 0.8086, 0.6358, 0.667], ["Sc", 0.8461, 0.0239, 0.9333], ["O", 0.1027, 0.7601, 0.7729], ["O", 0.9114, 0.6712, 0.8933], ["O", 0.6977, 0.0784, 0.9063], ["O", 0.9923, 0.9991, 0.6707], ["O", 0.8177, 0.3168, 0.7235], ["O", 0.2501, 0.3861, 0.9057], ["Sc", 0.4421, 0.8373, 0.7002], ["O", 0.4699, 0.8434, 0.8293], ["O", 0.165, 0.3358, 0.6716], ["O", 0.5614, 0.4546, 0.7908], ["Sc", 0.641, 0.3989, 0.7527], ["O", 0.0051, 0.5093, 0.6712], ["Sc", 0.8242, 0.9958, 0.7009], ["O", 0.1744, 0.3419, 0.9636], ["Sc", 0.4217, 0.5236, 0.7686], ["O", 0.9908, 0.0131, 0.9608], ["O", 0.5199, 0.1947, 0.7336], ["O", 0.8273, 0.1766, 0.9624], ["Sc", 0.4045, 0.3251, 0.8237], ["O", 0.9973, 0.271, 0.8451], ["Sc", 0.6181, 0.6512, 0.7068], ["Sc", 0.5671, 0.9185, 0.8763], ["O", 0.8202, 0.3764, 0.915], ["O", 0.7016, 0.2913, 0.7873], ["Sc", 0.2643, 0.7533, 0.805], ["O", 0.8359, 0.6508, 0.9608], ["O", 0.7592, 0.8522, 0.9047], ["O", 0.0977, 0.5339, 0.7318], ["O", 0.494, 0.4597, 0.7319], ["B", 0.7478, 0.5068, 0.6835], ["Sc", 0.3281, 0.3381, 0.7018], ["Sc", 0.8371, 0.2514, 0.8747], ["O", 0.0059, 0.9977, 0.8557], ["B", 0.9863, 0.6314, 0.7828], ["O", 0.9537, 0.1577, 0.7282], ["Sc", 0.9788, 0.6308, 0.9337], ["Sc", 0.2964, 0.5634, 0.8796], ["O", 0.9979, 0.5507, 0.8054], ["Sc", 0.3454, 0.0337, 0.7546], ["O", 0.3726, 0.1113, 0.8008], ["O", 0.0514, 0.9997, 0.782], ["O", 0.6604, 0.8239, 0.6717], ["O", 0.3508, 0.679, 0.962]]}, "structure_after_r2scan": {"lattice_angstrom": [[9.228, 5.328, 0.0], [-9.228, 5.328, 0.0], [0.0, 0.0, 43.355]], "sites_fractional": [["Si", 0.0026, 0.5013, 0.633], ["Si", 0.1658, 0.8314, 0.6301], ["Si", 0.9977, 0.9983, 0.6323], ["Si", 0.1665, 0.3321, 0.6336], ["Si", 0.3289, 0.6667, 0.6329], ["Si", 0.3328, 0.167, 0.6321], ["Si", 0.4976, 0.4997, 0.6331], ["Si", 0.6636, 0.8297, 0.6331], ["Si", 0.5002, 0.0005, 0.6319], ["Si", 0.6701, 0.3378, 0.6306], ["Si", 0.83, 0.662, 0.6298], ["Si", 0.8339, 0.1671, 0.6332], ["C", 0.1652, 0.6653, 0.6168], ["C", 0.3337, 0.0008, 0.6174], ["C", 0.1651, 0.1656, 0.618], ["C", 0.3318, 0.4999, 0.6187], ["C", 0.499, 0.8323, 0.6182], ["C", 0.5005, 0.3343, 0.6182], ["C", 0.6642, 0.6654, 0.6177], ["C", 0.8307, 0.9986, 0.6188], ["C", 0.6679, 0.1688, 0.6183], ["C", 0.8364, 0.4999, 0.6165], ["C", 0.997, 0.8318, 0.6175], ["C", 0.0003, 0.333, 0.6187], ["Si", 0.1663, 0.6658, 0.5738], ["Si", 0.3336, 0.0003, 0.574], ["Si", 0.1661, 0.1665, 0.5744], ["Si", 0.3329, 0.5, 0.5747], ["Si", 0.4997, 0.8327, 0.5744], ["Si", 0.4999, 0.3335, 0.5742], ["Si", 0.6656, 0.6665, 0.574], ["Si", 0.8327, 0.9997, 0.5745], ["Si", 0.6671, 0.1672, 0.5742], ["Si", 0.8344, 0.4998, 0.5735], ["Si", 0.9992, 0.8331, 0.5739], ["Si", 0.0002, 0.3333, 0.5746], ["C", 0.1667, 0.5, 0.5596], ["C", 0.3333, 0.8333, 0.5596], ["C", 0.1667, 1.0, 0.5596], ["C", 0.3333, 0.3333, 0.5596], ["C", 0.5, 0.6667, 0.5596], ["C", 0.5, 0.1667, 0.5596], ["C", 0.6667, 0.5, 0.5596], ["C", 0.8333, 0.8333, 0.5596], ["C", 0.6667, 1.0, 0.5596], ["C", 0.8333, 0.3333, 0.5596], ["C", 0.0, 0.6667, 0.5596], ["C", 0.0, 0.1667, 0.5596], ["Si", 0.1667, 0.5, 0.5159], ["Si", 0.3333, 0.8333, 0.5159], ["Si", 0.1667, 1.0, 0.5159], ["Si", 0.3333, 0.3333, 0.5159], ["Si", 0.5, 0.6667, 0.5159], ["Si", 0.5, 0.1667, 0.5159], ["Si", 0.6667, 0.5, 0.5159], ["Si", 0.8333, 0.8333, 0.5159], ["Si", 0.6667, 1.0, 0.5159], ["Si", 0.8333, 0.3333, 0.5159], ["Si", 0.0, 0.6667, 0.5159], ["Si", 0.0, 0.1667, 0.5159], ["C", 0.1667, 0.6667, 0.5014], ["C", 0.3333, 0.0, 0.5014], ["C", 0.1667, 0.1667, 0.5014], ["C", 0.3333, 0.5, 0.5014], ["C", 0.5, 0.8333, 0.5014], ["C", 0.5, 0.3333, 0.5014], ["C", 0.6667, 0.6667, 0.5014], ["C", 0.8333, 0.0, 0.5014], ["C", 0.6667, 0.1667, 0.5014], ["C", 0.8333, 0.5, 0.5014], ["C", 0.0, 0.8333, 0.5014], ["C", 0.0, 0.3333, 0.5014], ["Si", 0.1667, 0.6667, 0.4578], ["Si", 0.3333, 0.0, 0.4578], ["Si", 0.1667, 0.1667, 0.4578], ["Si", 0.3333, 0.5, 0.4578], ["Si", 0.5, 0.8333, 0.4578], ["Si", 0.5, 0.3333, 0.4578], ["Si", 0.6667, 0.6667, 0.4578], ["Si", 0.8333, 0.0, 0.4578], ["Si", 0.6667, 0.1667, 0.4578], ["Si", 0.8333, 0.5, 0.4578], ["Si", 0.0, 0.8333, 0.4578], ["Si", 0.0, 0.3333, 0.4578], ["C", 1.0, 0.5, 0.4435], ["C", 0.1667, 0.8333, 0.4435], ["C", 0.0, 0.0, 0.4435], ["C", 0.1667, 0.3333, 0.4435], ["C", 0.3333, 0.6667, 0.4435], ["C", 0.3333, 0.1667, 0.4435], ["C", 0.5, 0.5, 0.4435], ["C", 0.6667, 0.8333, 0.4435], ["C", 0.5, 1.0, 0.4435], ["C", 0.6667, 0.3333, 0.4435], ["C", 0.8333, 0.6667, 0.4435], ["C", 0.8333, 0.1667, 0.4435], ["Si", 1.0, 0.5, 0.3998], ["Si", 0.1667, 0.8333, 0.3998], ["Si", 0.0, 0.0, 0.3998], ["Si", 0.1667, 0.3333, 0.3998], ["Si", 0.3333, 0.6667, 0.3998], ["Si", 0.3333, 0.1667, 0.3998], ["Si", 0.5, 0.5, 0.3998], ["Si", 0.6667, 0.8333, 0.3998], ["Si", 0.5, 1.0, 0.3998], ["Si", 0.6667, 0.3333, 0.3998], ["Si", 0.8333, 0.6667, 0.3998], ["Si", 0.8333, 0.1667, 0.3998], ["C", 0.1667, 0.6667, 0.3852], ["C", 0.3333, 0.0, 0.3852], ["C", 0.1667, 0.1667, 0.3852], ["C", 0.3333, 0.5, 0.3852], ["C", 0.5, 0.8333, 0.3852], ["C", 0.5, 0.3333, 0.3852], ["C", 0.6667, 0.6667, 0.3852], ["C", 0.8333, 0.0, 0.3852], ["C", 0.6667, 0.1667, 0.3852], ["C", 0.8333, 0.5, 0.3852], ["C", 0.0, 0.8333, 0.3852], ["C", 0.0, 0.3333, 0.3852], ["H", 0.1667, 0.6667, 0.3606], ["H", 0.3333, 0.0, 0.3606], ["H", 0.1667, 0.1667, 0.3606], ["H", 0.3333, 0.5, 0.3606], ["H", 0.5, 0.8333, 0.3606], ["H", 0.5, 0.3333, 0.3606], ["H", 0.6667, 0.6667, 0.3606], ["H", 0.8333, 0.0, 0.3606], ["H", 0.6667, 0.1667, 0.3606], ["H", 0.8333, 0.5, 0.3606], ["H", 0.0, 0.8333, 0.3606], ["H", 0.0, 0.3333, 0.3606], ["Si", 0.0017, 0.4968, 0.0009], ["Si", 0.1675, 0.8283, 0.9975], ["Si", 0.0029, 0.001, 0.9986], ["Si", 0.1668, 0.3329, 0.9999], ["Si", 0.3364, 0.6645, 0.0003], ["Si", 0.3338, 0.1666, 0.9981], ["Si", 0.5005, 0.5022, 0.9998], ["Si", 0.67, 0.8365, 0.9995], ["Si", 0.4957, 0.9933, 0.9983], ["Si", 0.6669, 0.3341, 0.0086], ["Si", 0.8323, 0.667, 0.9988], ["Si", 0.837, 0.1667, 0.9995], ["C", 0.1677, 0.6648, 0.0143], ["C", 0.3321, 0.9978, 0.0126], ["C", 0.1689, 0.1666, 0.014], ["C", 0.3343, 0.4981, 0.0149], ["C", 0.5022, 0.8337, 0.0146], ["C", 0.4998, 0.334, 0.0147], ["C", 0.6677, 0.6677, 0.014], ["C", 0.8358, 0.0014, 0.0145], ["C", 0.6655, 0.1642, 0.013], ["C", 0.835, 0.5011, 0.0148], ["C", 0.0018, 0.8318, 0.0128], ["C", 0.9993, 0.3315, 0.0151], ["Si", 0.1672, 0.6665, 0.0577], ["Si", 0.3318, 0.9985, 0.0569], ["Si", 0.1668, 0.1661, 0.0573], ["Si", 0.3335, 0.4999, 0.0579], ["Si", 0.5001, 0.8332, 0.0577], ["Si", 0.499, 0.3335, 0.0588], ["Si", 0.6669, 0.6675, 0.0576], ["Si", 0.8344, 0.0004, 0.0577], ["Si", 0.6662, 0.1653, 0.0585], ["Si", 0.8342, 0.5011, 0.0589], ["Si", 0.0006, 0.8335, 0.057], ["Si", 0.0003, 0.3327, 0.0581], ["C", 0.1667, 0.5, 0.0725], ["C", 0.3333, 0.8333, 0.0725], ["C", 0.1667, 1.0, 0.0725], ["C", 0.3333, 0.3333, 0.0725], ["C", 0.5, 0.6667, 0.0725], ["C", 0.5, 0.1667, 0.0725], ["C", 0.6667, 0.5, 0.0725], ["C", 0.8333, 0.8333, 0.0725], ["C", 0.6667, 1.0, 0.0725], ["C", 0.8333, 0.3333, 0.0725], ["C", 0.0, 0.6667, 0.0725], ["C", 0.0, 0.1667, 0.0725], ["Si", 0.1667, 0.5, 0.1161], ["Si", 0.3333, 0.8333, 0.1161], ["Si", 0.1667, 1.0, 0.1161], ["Si", 0.3333, 0.3333, 0.1161], ["Si", 0.5, 0.6667, 0.1161], ["Si", 0.5, 0.1667, 0.1161], ["Si", 0.6667, 0.5, 0.1161], ["Si", 0.8333, 0.8333, 0.1161], ["Si", 0.6667, 1.0, 0.1161], ["Si", 0.8333, 0.3333, 0.1161], ["Si", 0.0, 0.6667, 0.1161], ["Si", 0.0, 0.1667, 0.1161], ["C", 0.1667, 0.6667, 0.1307], ["C", 0.3333, 0.0, 0.1307], ["C", 0.1667, 0.1667, 0.1307], ["C", 0.3333, 0.5, 0.1307], ["C", 0.5, 0.8333, 0.1307], ["C", 0.5, 0.3333, 0.1307], ["C", 0.6667, 0.6667, 0.1307], ["C", 0.8333, 0.0, 0.1307], ["C", 0.6667, 0.1667, 0.1307], ["C", 0.8333, 0.5, 0.1307], ["C", 0.0, 0.8333, 0.1307], ["C", 0.0, 0.3333, 0.1307], ["Si", 0.1667, 0.6667, 0.1742], ["Si", 0.3333, 0.0, 0.1742], ["Si", 0.1667, 0.1667, 0.1742], ["Si", 0.3333, 0.5, 0.1742], ["Si", 0.5, 0.8333, 0.1742], ["Si", 0.5, 0.3333, 0.1742], ["Si", 0.6667, 0.6667, 0.1742], ["Si", 0.8333, 0.0, 0.1742], ["Si", 0.6667, 0.1667, 0.1742], ["Si", 0.8333, 0.5, 0.1742], ["Si", 0.0, 0.8333, 0.1742], ["Si", 0.0, 0.3333, 0.1742], ["C", 1.0, 0.5, 0.1886], ["C", 0.1667, 0.8333, 0.1886], ["C", 0.0, 0.0, 0.1886], ["C", 0.1667, 0.3333, 0.1886], ["C", 0.3333, 0.6667, 0.1886], ["C", 0.3333, 0.1667, 0.1886], ["C", 0.5, 0.5, 0.1886], ["C", 0.6667, 0.8333, 0.1886], ["C", 0.5, 1.0, 0.1886], ["C", 0.6667, 0.3333, 0.1886], ["C", 0.8333, 0.6667, 0.1886], ["C", 0.8333, 0.1667, 0.1886], ["Si", 1.0, 0.5, 0.2323], ["Si", 0.1667, 0.8333, 0.2323], ["Si", 0.0, 0.0, 0.2323], ["Si", 0.1667, 0.3333, 0.2323], ["Si", 0.3333, 0.6667, 0.2323], ["Si", 0.3333, 0.1667, 0.2323], ["Si", 0.5, 0.5, 0.2323], ["Si", 0.6667, 0.8333, 0.2323], ["Si", 0.5, 1.0, 0.2323], ["Si", 0.6667, 0.3333, 0.2323], ["Si", 0.8333, 0.6667, 0.2323], ["Si", 0.8333, 0.1667, 0.2323], ["C", 0.1667, 0.6667, 0.2468], ["C", 0.3333, 0.0, 0.2468], ["C", 0.1667, 0.1667, 0.2468], ["C", 0.3333, 0.5, 0.2468], ["C", 0.5, 0.8333, 0.2468], ["C", 0.5, 0.3333, 0.2468], ["C", 0.6667, 0.6667, 0.2468], ["C", 0.8333, 0.0, 0.2468], ["C", 0.6667, 0.1667, 0.2468], ["C", 0.8333, 0.5, 0.2468], ["C", 0.0, 0.8333, 0.2468], ["C", 0.0, 0.3333, 0.2468], ["H", 0.1667, 0.6667, 0.2715], ["H", 0.3333, 0.0, 0.2715], ["H", 0.1667, 0.1667, 0.2715], ["H", 0.3333, 0.5, 0.2715], ["H", 0.5, 0.8333, 0.2715], ["H", 0.5, 0.3333, 0.2715], ["H", 0.6667, 0.6667, 0.2715], ["H", 0.8333, 0.0, 0.2715], ["H", 0.6667, 0.1667, 0.2715], ["H", 0.8333, 0.5, 0.2715], ["H", 0.0, 0.8333, 0.2715], ["H", 0.0, 0.3333, 0.2715], ["Sc", 0.6251, 0.6784, 0.9302], ["Sc", 0.5814, 0.0748, 0.8055], ["O", 0.6922, 0.3614, 0.6697], ["O", 0.1624, 0.8308, 0.6672], ["Sc", 0.8535, 0.7869, 0.8662], ["O", 0.4959, 0.4964, 0.6711], ["O", 0.1987, 0.8193, 0.8389], ["O", 0.0464, 0.8139, 0.7203], ["Sc", 0.6555, 0.1493, 0.9328], ["Sc", 0.0154, 0.3462, 0.7013], ["Sc", 0.1374, 0.1955, 0.8712], ["O", 0.0553, 0.3384, 0.773], ["Sc", 0.9449, 0.8054, 0.758], ["B", 0.581, 0.7678, 0.8229], ["Sc", 0.1615, 0.9705, 0.8238], ["O", 0.5433, 0.2367, 0.9097], ["O", 0.2721, 0.5648, 0.7774], ["O", 0.988, 0.1917, 0.9036], ["Sc", 0.1312, 0.6906, 0.7042], ["O", 0.2429, 0.1341, 0.7284], ["O", 0.4468, 0.903, 0.7759], ["O", 0.6826, 0.8448, 0.962], ["O", 0.5942, 0.3398, 0.8488], ["O", 0.1588, 0.5842, 0.9086], ["Sc", 0.6113, 0.8616, 0.7605], ["O", 0.2966, 0.1387, 0.8551], ["O", 0.874, 0.5905, 0.7726], ["O", 0.2169, 0.5803, 0.8451], ["O", 0.1678, 0.8063, 0.9591], ["O", 0.4978, 0.9893, 0.9605], ["O", 0.6303, 0.0946, 0.8513], ["O", 0.6018, 0.5106, 0.9054], ["Sc", 0.7232, 0.4289, 0.8885], ["O", 0.8362, 0.1679, 0.6716], ["O", 0.4715, 0.7105, 0.9041], ["O", 0.5761, 0.7084, 0.7943], ["O", 0.5123, 0.0066, 0.6693], ["O", 0.6553, 0.9944, 0.7207], ["O", 0.6749, 0.791, 0.8465], ["Sc", 0.1306, 0.1831, 0.7598], ["O", 0.2832, 0.3174, 0.79], ["Sc", 0.7683, 0.4583, 0.8176], ["Sc", 0.1614, 0.9873, 0.6937], ["Sc", 0.8463, 0.2184, 0.7626], ["O", 0.7558, 0.5198, 0.7138], ["O", 0.4161, 0.9312, 0.8943], ["O", 0.7348, 0.0356, 0.7862], ["Sc", 0.0432, 0.6197, 0.8575], ["O", 0.5057, 0.5021, 0.9621], ["O", 0.3196, 0.8624, 0.719], ["Sc", 0.0457, 0.3734, 0.932], ["Sc", 0.3375, 0.7862, 0.9307], ["O", 0.3552, 0.1889, 0.9616], ["O", 0.2387, 0.3968, 0.7347], ["Sc", 0.1622, 0.4055, 0.817], ["O", 0.3191, 0.6752, 0.6704], ["O", 0.8767, 0.6575, 0.8358], ["O", 0.8658, 0.41, 0.8548], ["Sc", 0.46, 0.1148, 0.872], ["Sc", 0.6487, 0.1667, 0.7007], ["B", 0.1708, 0.4669, 0.754], ["Sc", 0.4248, 0.3411, 0.9289], ["O", 0.3126, 0.3984, 0.8462], ["O", 0.7879, 0.8247, 0.7326], ["O", 0.3266, 0.1694, 0.6698], ["O", 0.9889, 0.4908, 0.9633], ["O", 0.4999, 0.6932, 0.7288], ["O", 0.8077, 0.6304, 0.6676], ["Sc", 0.8615, 0.0101, 0.9327], ["O", 0.1246, 0.7717, 0.7779], ["O", 0.9221, 0.6459, 0.8938], ["O", 0.7104, 0.0428, 0.9044], ["O", 0.9942, 0.9922, 0.6706], ["O", 0.8227, 0.3087, 0.7242], ["O", 0.2714, 0.3565, 0.905], ["Sc", 0.4667, 0.8254, 0.6982], ["O", 0.4819, 0.8137, 0.8298], ["O", 0.1678, 0.3305, 0.6717], ["O", 0.5783, 0.4382, 0.7902], ["Sc", 0.6577, 0.3836, 0.7521], ["O", 0.0074, 0.5047, 0.6712], ["Sc", 0.8318, 0.9899, 0.7009], ["O", 0.1563, 0.3391, 0.9632], ["Sc", 0.4376, 0.5094, 0.768], ["O", 0.9997, 0.0037, 0.9617], ["O", 0.5276, 0.1772, 0.7349], ["O", 0.8308, 0.1677, 0.9614], ["Sc", 0.4191, 0.3055, 0.8227], ["O", 0.0146, 0.2469, 0.8437], ["Sc", 0.6354, 0.6409, 0.7061], ["Sc", 0.5697, 0.8899, 0.8754], ["O", 0.8295, 0.3346, 0.9125], ["O", 0.7208, 0.2813, 0.7872], ["Sc", 0.2771, 0.7336, 0.8072], ["O", 0.831, 0.6527, 0.9613], ["O", 0.7932, 0.8324, 0.9069], ["O", 0.1108, 0.5245, 0.7319], ["O", 0.5097, 0.4475, 0.7311], ["B", 0.7597, 0.5005, 0.6837], ["Sc", 0.3373, 0.3329, 0.7016], ["Sc", 0.8485, 0.2219, 0.8719], ["O", 0.0223, 0.9745, 0.8557], ["B", 0.0113, 0.634, 0.7848], ["O", 0.9648, 0.1535, 0.7277], ["Sc", 0.9878, 0.6485, 0.9367], ["Sc", 0.3109, 0.5355, 0.8817], ["O", 0.0307, 0.5521, 0.806], ["Sc", 0.3508, 0.0066, 0.7546], ["O", 0.3849, 0.094, 0.8006], ["O", 0.0608, 0.9907, 0.782], ["O", 0.6596, 0.8201, 0.6717], ["O", 0.3471, 0.6684, 0.9634]]}, "definitions": "The barrier for holes is the channel's valence edge less the insulator's, and that for electrons is the insulator's conduction edge less the channel's. By our own rule, the glass's valence edge passes over one filled level for every 20 anions, which in oxides usually puts it 0.2 to 0.7 eV under the highest, and with nitrogen can put it further. Its conduction edge passes over up to as many empty levels that are spread over fewer than ten atoms.", "run_times": ["r²SCAN and HSE06 on the channel's crystal (8 atoms): 8 s on 16 vCPUs (Intel Xeon).", "melt, quench and vibrations of the glass with PET-MAD, 6 runs (105 atoms): 1,580 to 1,895 s each on 4 vCPUs (AMD EPYC).", "r²SCAN relaxation of the glass in the DFT code, 6 runs (105 atoms): 182 to 604 s each on 16 vCPUs (AMD EPYC, Intel Xeon).", "levels of the glass in the DFT code, once with HSE06 and twice with dielectric-dependent PBE0, 6 runs (105 atoms): 257 to 541 s each on 16 vCPUs (AMD EPYC, Intel Xeon).", "melt and quench of the insulator on the channel with PET-MAD, 10 runs (280 atoms): 697 to 3,211 s each on 16 vCPUs (AMD EPYC, Intel Xeon).", "r²SCAN relaxation of the stack in the DFT code, 10 runs (376 atoms): 186 to 417 s each on 16 vCPUs (Intel Xeon)."]}